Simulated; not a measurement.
{"formula": "Cs2Zn3S4", "space_group": "Ibam", "property": "refractive index and optical absorption", "method": {"name": "r²SCAN+rVV10 by independent particles, moved to HSE06's gap, without excitons, local fields, phonons or spin–orbit coupling", "program": "dft", "known_error": "In our tests on 54 crystals with direct gaps over 1.2 eV, it missed the refractive index measured below the gap by 3% on average, while Abbe numbers were about a quarter too high, and absorption near the edge was often only half the measured."}, "notes": ["The remaining notes are on the crystal's structure and ground state.", "The gap in r²SCAN+rVV10 is typically 20 to 30% too narrow, by our tests."], "values": {"refractive_index_at_long_wavelengths": 2.13, "electronic_permittivity": 4.53, "refractive_index_at_589_nm": 2.2, "refractive_index_at_589_nm_by_polarisation": {"along a": 2.22, "along b": 2.22, "along c": 2.16}, "birefringence_at_long_wavelengths": 0.057, "birefringence_at_589_nm": 0.065, "abbe_number": 22, "onset_of_direct_absorption_at_1_per_μm_eV": 4.13, "onset_above_band_gap_eV": 0.04, "onset_of_direct_absorption_at_10_per_μm_eV": 4.96, "direct_absorption_at_589_nm_per_μm": 0, "efficiency_of_an_ideal_solar_cell_0.5_μm_thick_by_direct_absorption_percent": 0.0}, "structure": {"cell": {"a": 5.785, "b": 11.265, "c": 13.848}, "sites": [["Cs", "8j", 0.2337, 0.3796, 0], ["Zn", "4a", 0, 0, 0.25], ["Zn", "8g", 0, 0.2743, 0.25], ["S", "16k", 0.2213, 0.1329, 0.1561]], "relaxed_in": "r²SCAN+rVV10", "starting_structure": "a calculated one from the Materials Project"}, "ground_state": {"method": "r²SCAN+rVV10", "program": "dft", "energy_above_hull_meV_per_atom": 0, "magnetic_order": "none"}, "notes_on_the_results": {"notes": ["Every transition is moved up by 0.60 eV, which makes the least direct gap 4.09 eV, as in HSE06. That is also its band gap.", "The transition across r²SCAN+rVV10's least direct gap, at Γ, is allowed: its Kane energy 2|p|²/m is 5.78 eV, as a mean over polarisations (0.00 along a, 9.2 along b and 8.2 along c). That is summed over the 2 transitions within about 0.03 eV of the lowest. Another strong transition lies only 0.04 eV higher, and isn't counted.", "The polarisations' onsets lie close together: their spread, from where one reaches 1 per μm to where all do, is 0.04 eV.", "Up to 11 eV, the mean ε₂, smoothed, has peaks of 7.4 at 6.6 eV and 7.2 at 7.8 eV.", "The onsets share the error of HSE06's gap. In our tests on crystals other than halides to which it gave 4 to 6 eV, HSE06 missed 14 measured band gaps by 0.4 eV on average, nearly always too narrow, and 28 edges of absorption by as much, either way."]}, "run_times": {"this_property": ["HSE06 single point with band energies (18 atoms, 16 k-points, bands at 4 k-points): 29 s on 16 vCPUs (AMD EPYC).", "r²SCAN+rVV10 single point with independent-particle optics, 2 runs (18 atoms, 45 k-points): 40 s (1 k-point for the optics, 37 empty bands) and 8.7 min (83 empty bands) on 4 vCPUs (AMD EPYC).", "Together these used 45 vCPU-minutes."]}}